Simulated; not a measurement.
{"formula": "NaMnO2", "space_group": "Pmmn", "property": "magnetic ordering temperature, exchange couplings and magnons", "method": {"name": "r²SCAN linear response, with a classical Monte Carlo", "program": "The DFT code and UppASD 6.0.2"}, "notes": ["The spins are turned slightly, with all the electrons free to relax, and the energy is mapped on E = −Σ J e·e over pairs of unit vectors, so a positive J favours parallel spins.", "The response leaves out the U with which the crystal was relaxed.", "The Curie–Weiss temperature is much rougher than an ordering temperature, and can have the wrong sign where couplings compete.", "A coupling's neighbours are the number of such pairs that an atom of its first site has, on average.", "With the same couplings, quantum spins S would have mean-field and Curie–Weiss temperatures (S + 1)/S times as large as these classical ones.", "The remaining notes are on the crystal's structure and ground state.", "In our tests on oxides, the gap in r²SCAN with a U missed measured ones by 0.5 eV on average, and was about as often too wide as too narrow.", "r²SCAN+U can choose the wrong magnetic order, or give one to a crystal that really has none."], "caution": "Some of these results are doubtful; see the notes after them.", "structure": {"origin_choice": 2, "cell": {"a": 2.865, "b": 4.772, "c": 6.306}, "sites": [["Na", "2a", 0.25, 0.25, 0.122], ["Mn", "2a", 0.25, 0.25, 0.6238], ["O", "2b", 0.25, 0.75, 0.1727], ["O", "2b", 0.25, 0.75, 0.5839]], "relaxed_in": "r²SCAN+U (U = 1.7 eV on Mn)", "starting_structure": "a measured one from the Crystallography Open Database"}, "values": {"neel_temperature_K": 158, "mean_field_temperature_K": 348, "curie_weiss_temperature_K": -388, "model_keeps_the_order": true, "magnon_bandwidth_meV": 48, "fastest_magnon_speed_km_per_s": 21, "mean_spins_with_what_they_induce_μB": {"Mn": 3.92}, "chief_couplings": [{"pair": "Mn–Mn", "distance_Å": 2.87, "neighbours": 2, "spins": "opposed", "J_meV": -27.0}, {"pair": "Mn–Mn", "distance_Å": 3.19, "neighbours": 2, "spins": "parallel", "J_meV": -2.8}, {"pair": "Mn–Mn", "distance_Å": 3.19, "neighbours": 2, "spins": "opposed", "J_meV": -1.9}, {"pair": "Mn–Mn", "distance_Å": 4.77, "neighbours": 2, "spins": "opposed", "J_meV": -18.2}, {"pair": "Mn–Mn", "distance_Å": 5.5, "neighbours": 4, "spins": "half opposed", "J_meV": 0.06}, {"pair": "Mn–Mn", "distance_Å": 5.73, "neighbours": 2, "spins": "parallel", "J_meV": -0.7}]}, "measured": ["The measured magnetic order is antiferromagnetic, in a spatially modulated proper screw, at 5 K, by neutron diffraction, on a powder (Orlandi et al., arXiv:1807.10995, 2018).", "A real order can be non-collinear, or repeat over a longer distance than any of the few arrangements that are calculated.", "Measured on NaMnO2 (α): Néel temperature 45 K (neutron powder diffraction).", "Measured on NaMnO2 (monoclinic, distorted α-NaFeO2 type, C2/m): Néel temperature 45 K (with structural transition to triclinic)."], "ground_state": {"method": "r²SCAN+U", "program": "dft", "energy_above_hull_meV_per_atom": 0, "magnetic_order": "antiferromagnetic"}, "notes_on_the_results": {"notes": ["In this calculation it is an insulator.", "All of one atom's couplings add up to: Mn +87.9 meV. In such a sum each counts as positive where it favours this order. The model fades them out between 7 and 14 Å, and each sum is of the faded ones, though the chief couplings are given whole. Pairs that the crystal's symmetry relates have different couplings in this order, which no Heisenberg model on a rigid lattice would give. The couplings are therefore averaged, and then add up to: Mn +89.9 meV. In the model, parallel spins lie 95 meV per spin above this order, with the structure held.", "In the model this order is stable against every small turn, so no spiral, canting or other order lies lower. That is for the averaged couplings. With those that were calculated, a small turn lowers this order's energy. But the DFT code, with all the couplings that its k-mesh gives and none faded out, warned that the order is unstable. So it is doubtful that the order holds, though the model keeps it.", "In one direction its order has next to no stiffness, since its layers or chains are hardly coupled or since couplings cancel, and a lone layer or chain of such spins never quite orders. So the Monte Carlo's figure is only an estimate: the temperature at which the order spreads across the finite sample that was simulated, or across one of its layers. Whether and where the real crystal orders would depend on its anisotropy and on quantum fluctuations, which are left out.", "The magnons are from linear spin-wave theory without anisotropy. The long waves' speed in the slowest direction couldn't be settled.", "The response is on a k-mesh of 108 points, with a smearing of 0.05 eV.", "For Cr, Mn, Fe and Ni, r²SCAN's couplings are usually too strong (judging by Alaei et al., arXiv:2504.15764). Classical spins order too low, which partly hides that in the temperature."]}, "run_times": {"this_property": ["r²SCAN single point (16 atoms, 5×5×5 k-mesh, spin-polarised, light settings): 12 s on 16 vCPUs (AMD EPYC).", "r²SCAN single point with exchange couplings (16 atoms, 108 k-points, spin-polarised): 2.5 min on 16 vCPUs (Intel Xeon).", "UppASD, classical Heisenberg Monte Carlo temperature scan with the model's ground state and spin waves (4 spins and 548 couplings per cell, supercells of some thousands of spins): 5.3 min on 2 vCPUs (AMD EPYC).", "Together these used 55 vCPU-minutes."]}}